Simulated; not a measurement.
{"formula": "Sc2Ni", "space_group": "Fd-3m", "property": "phonon spectrum", "method": {"name": "harmonic phonons by finite displacements in r²SCAN", "program": "The DFT code for the forces and phonopy 4.13 for the interpolation, with our own scripts for the force constants and sums", "known_error": "In our tests on crystals that r²SCAN makes metals without moments, the entropy at 298 K was typically 2% from the measured one and at worst 13% too low (13 crystals), the highest optical frequency at Γ, without any longitudinal shift, typically 4% and at worst 14% (14), and the zone's boundary wasn't tested."}, "notes": ["The force constants are from frozen waves at 3 distinct wavevectors, on a superlattice that is at least 17 Å across. The softest waves were calculated again with more k-points.", "The electrons are smeared by 0.15 eV, which weakens any anomaly that comes from the Fermi surface.", "The sums over the modes are given whether or not the crystal survives to each temperature, and leave out anharmonicity, thermal expansion and the electrons' part.", "The k-points can move a metal's low modes far: in our tests a denser mesh raised one by half in one metal, and made a large imaginary one real in another.", "An instability that the Fermi surface causes between the calculated wavevectors could be missed, as could a weak one to a uniform strain.", "The Debye temperature is that of a Debye spectrum with the same mean frequency, and can lie far from the usual one, which rests on the sound waves.", "The dispersion's lines are in the reciprocal axes of the conventional cell, and run from Γ up to the wave that doubles the primitive cell. A point with * is interpolated, which is least sure for the lowest branches, and can make a real mode imaginary.", "The remaining notes are on the crystal's structure and ground state.", "A real form can lie above another if it is made at high pressure or temperature. DFT can also misrank two forms, as r²SCAN puts rutile above anatase, and hcp Co above bcc."], "caution": "The crystal's structure or ground state is in some doubt; see the notes after the results.", "values": {"has_imaginary_modes": false, "highest_frequency_cm-1": 285, "optical_frequencies_at_gamma_cm-1": [24, 24, 24, 64, 64, 74, 74, 74, 87, 114, 114, 114, 116, 116, 116, 128, 130, 130, 130, 130, 130, 131, 131, 131, 131, 131, 131, 145, 145, 145, 153, 153, 153, 157, 157, 165, 165, 165, 170, 170, 198, 198, 198, 211, 211, 211, 211, 223, 223, 223, 237, 237, 237, 237, 237, 237, 247, 247, 247, 253, 262, 262, 262, 262, 262, 262, 272, 272, 272], "frequencies_at_zone_boundary_cm-1": {"X": [19, 19, 70, 70, 74, 74, 78, 78, 87, 87, 98, 98, 102, 102, 114, 114, 115, 115, 118, 118, 123, 123, 131, 131, 133, 133, 135, 135, 144, 144, 146, 146, 147, 147, 154, 154, 156, 156, 160, 160, 167, 167, 179, 179, 187, 187, 195, 195, 199, 199, 215, 215, 218, 218, 230, 230, 231, 231, 245, 245, 248, 248, 250, 250, 255, 255, 277, 277, 281, 281, 284, 284], "L": [24, 24, 44, 44, 61, 61, 72, 74, 80, 106, 109, 112, 112, 116, 116, 116, 118, 120, 120, 123, 124, 125, 125, 133, 133, 133, 133, 133, 138, 139, 139, 141, 141, 147, 147, 148, 151, 151, 157, 157, 161, 180, 180, 181, 189, 189, 193, 193, 205, 208, 222, 222, 222, 222, 222, 230, 235, 235, 237, 244, 249, 249, 255, 257, 262, 262, 271, 271, 274, 278, 278, 285]}, "dispersion_cm-1": {"(ζ, 0, 0)": {"ζ = 0": [0, 0, 0, 24, 24, 24, 64, 64, 74, 74, 74, 87, 114, 114, 114, 116, 116, 116, 128, 130, 130, 130, 130, 130, 131, 131, 131, 131, 131, 131, 145, 145, 145, 153, 153, 153, 157, 157, 165, 165, 165, 170, 170, 198, 198, 198, 211, 211, 211, 211, 223, 223, 223, 237, 237, 237, 237, 237, 237, 247, 247, 247, 253, 262, 262, 262, 262, 262, 262, 272, 272, 272], "ζ = 1/2*": [20, 20, 44, 44, 49, 67, 72, 76, 78, 87, 87, 89, 108, 108, 114, 114, 120, 122, 122, 127, 127, 128, 128, 132, 134, 134, 135, 135, 137, 138, 138, 147, 147, 148, 150, 150, 151, 152, 154, 154, 156, 169, 173, 195, 195, 205, 208, 208, 212, 218, 218, 219, 221, 226, 229, 230, 230, 235, 235, 237, 238, 246, 252, 256, 261, 261, 271, 275, 275, 277, 278, 278], "ζ = 1": [19, 19, 70, 70, 74, 74, 78, 78, 87, 87, 98, 98, 102, 102, 114, 114, 115, 115, 118, 118, 123, 123, 131, 131, 133, 133, 135, 135, 144, 144, 146, 146, 147, 147, 154, 154, 156, 156, 160, 160, 167, 167, 179, 179, 187, 187, 195, 195, 199, 199, 215, 215, 218, 218, 230, 230, 231, 231, 245, 245, 248, 248, 250, 250, 255, 255, 277, 277, 281, 281, 284, 284]}, "(ζ, ζ, 0)": {"ζ = 0": [0, 0, 0, 24, 24, 24, 64, 64, 74, 74, 74, 87, 114, 114, 114, 116, 116, 116, 128, 130, 130, 130, 130, 130, 131, 131, 131, 131, 131, 131, 145, 145, 145, 153, 153, 153, 157, 157, 165, 165, 165, 170, 170, 198, 198, 198, 211, 211, 211, 211, 223, 223, 223, 237, 237, 237, 237, 237, 237, 247, 247, 247, 253, 262, 262, 262, 262, 262, 262, 272, 272, 272], "ζ = 1/2*": [25, 29, 43, 59, 61, 65, 76, 82, 83, 87, 90, 102, 105, 114, 116, 118, 118, 119, 122, 125, 127, 127, 129, 130, 131, 132, 133, 135, 138, 138, 139, 140, 142, 144, 145, 156, 156, 156, 158, 158, 161, 175, 176, 184, 191, 201, 201, 207, 208, 211, 212, 218, 218, 219, 220, 220, 232, 235, 236, 240, 241, 251, 260, 261, 264, 268, 268, 271, 276, 277, 278, 281], "ζ = 1": [19, 19, 70, 70, 74, 74, 78, 78, 87, 87, 98, 98, 102, 102, 114, 114, 115, 115, 118, 118, 123, 123, 131, 131, 133, 133, 135, 135, 144, 144, 146, 146, 147, 147, 154, 154, 156, 156, 160, 160, 167, 167, 179, 179, 187, 187, 195, 195, 199, 199, 215, 215, 218, 218, 230, 230, 231, 231, 245, 245, 248, 248, 250, 250, 255, 255, 277, 277, 281, 281, 284, 284]}, "(ζ, ζ, ζ)": {"ζ = 0": [0, 0, 0, 24, 24, 24, 64, 64, 74, 74, 74, 87, 114, 114, 114, 116, 116, 116, 128, 130, 130, 130, 130, 130, 131, 131, 131, 131, 131, 131, 145, 145, 145, 153, 153, 153, 157, 157, 165, 165, 165, 170, 170, 198, 198, 198, 211, 211, 211, 211, 223, 223, 223, 237, 237, 237, 237, 237, 237, 247, 247, 247, 253, 262, 262, 262, 262, 262, 262, 272, 272, 272], "ζ = 1/4*": [22, 22, 30, 30, 43, 66, 66, 70, 73, 87, 90, 90, 111, 117, 117, 118, 121, 121, 123, 125, 126, 126, 128, 130, 130, 132, 132, 135, 136, 136, 141, 143, 143, 146, 146, 151, 151, 152, 158, 161, 161, 171, 171, 200, 201, 201, 202, 211, 214, 214, 221, 221, 222, 223, 223, 231, 231, 234, 240, 242, 247, 247, 252, 259, 263, 263, 268, 270, 270, 273, 273, 281], "ζ = 1/2": [24, 24, 44, 44, 61, 61, 72, 74, 80, 106, 109, 112, 112, 116, 116, 116, 118, 120, 120, 123, 124, 125, 125, 133, 133, 133, 133, 133, 138, 139, 139, 141, 141, 147, 147, 148, 151, 151, 157, 157, 161, 180, 180, 181, 189, 189, 193, 193, 205, 208, 222, 222, 222, 222, 222, 230, 235, 235, 237, 244, 249, 249, 255, 257, 262, 262, 271, 271, 274, 278, 278, 285]}}, "density_of_states": {"bin_width_cm-1": 20, "percent_of_modes": [0, 3, 2, 6, 5, 9, 17, 13, 5, 5, 9, 9, 6, 9, 2]}, "mean_frequency_cm-1": 165, "mean_frequency_by_element_cm-1": {"Sc": 186, "Ni": 125}, "debye_temperature_of_the_mean_frequency_K": 317, "widest_gap_cm-1": 0, "zero_point_energy_meV_per_atom": 30.8, "vibrational_free_energy_meV_per_atom": {"50 K": 30, "100 K": 26, "200 K": 7, "298 K": -24, "600 K": -159, "1000 K": -399}, "vibrational_entropy_J_per_K_mol_atoms": {"50 K": 3.7, "100 K": 11.6, "200 K": 25.0, "298 K": 34.1, "600 K": 51.0, "1000 K": 63.6}, "isochoric_heat_capacity_J_per_K_mol_atoms": {"50 K": 7.1, "100 K": 15.8, "200 K": 21.9, "298 K": 23.5, "600 K": 24.6, "1000 K": 24.8}, "isochoric_specific_heat_at_298_K_J_per_g_K": 0.474, "mean_on_site_force_constant_N_per_m": {"Sc": 103, "Ni": 61}, "rms_displacement_along_one_axis_at_298_K_Å": {"Sc": 0.112, "Ni": 0.149}, "rms_displacement_along_one_axis_at_0_K_Å": {"Sc": 0.051, "Ni": 0.055}}, "measured": ["Measured: Debye temperature 352 K (fcc, calorimetric, extrapolated to 0 K)."], "structure": {"origin_choice": 2, "cell": {"a": 12.063}, "sites": [["Sc", "16c", 0, 0, 0], ["Sc", "48f", 0.4389, 0.125, 0.125], ["Ni", "32e", 0.2097, 0.2097, 0.2097]], "relaxed_in": "r²SCAN", "starting_structure": "a calculated one from the Materials Project"}, "ground_state": {"method": "r²SCAN", "program": "dft", "energy_above_hull_meV_per_atom": 16, "magnetic_order": "none"}, "notes_on_the_results": {"notes": ["The zone's boundary is listed only where a wave doubles the cell. The softest mode there has 69% of its kinetic energy on Ni and 31% on Sc.", "The spectrum has no gap wider than 6 cm⁻¹.", "The remaining notes are on the crystal's structure and ground state.", "The crystal lies 16 meV per atom above another structure of this formula, one built by analogy with a form of Sc₂Pt, in space group Pnma."]}, "run_times": {"this_property": ["r²SCAN single point (24 atoms, 128 k-points): 42 s on 4 vCPUs (Intel Xeon).", "r²SCAN single point, 37 runs: from 22 s (24 atoms, 8×8×8 k-mesh) to 26 min (48 atoms, 256 k-points) on 16 vCPUs, summing to 4.1 h.", "phonopy, phonon spectrum and thermal properties from given force constants (24 atoms): 2 s on 4 vCPUs (Intel Xeon).", "phonopy, phonon density of states from given force constants (24 atoms): 2 s on 4 vCPUs (Intel Xeon).", "phonopy, phonon dispersion from given force constants (24 atoms): 3 s on 4 vCPUs (Intel Xeon).", "Together these used 66 vCPU-hours."]}}